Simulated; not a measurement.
{"material": "amorphous SiO₂/largely crystalline HfO₂ with an oxide layer of 75% Eu and 25% Rb", "family": "dipole layers between amorphous silica and largely crystalline hafnia", "design": {"dopant": "Rb", "codopant": "Eu", "share": 75}, "added_cations_1e14_per_cm2": {"Eu": 5.44, "Rb": 1.81}, "method": "Learned potentials made this structure. NEP89 quenched the two films, and PET-MAD relaxed them, and then, with every mass set to 25 u, melted the middle of the stack at 5000 K, held it at 3200 K for 4.5 ps, cooled it to 1400 K in 9 ps and then to 100 K, and relaxed it. r²SCAN in VASP at 420 eV (PAW, Γ point, dipole correction) then relaxed it for up to 12 steps, towards 0.12 eV/Å. Atoms tagged 0 stayed where the potentials put them, and those tagged 2 moved as one body. A threshold shift is the vacuum step of a blank, which is the same stack with a layer of HfO₂, less this stack's. The learned potential is poor for open 4f shells, so it melted Y in place of Eu, and only the DFT relaxation tells the two apart. There Eu is trivalent, with its 4f electrons held in the core, so their levels are left out of the gap. Our DFT code has no PAW file of Eu, Gd or Yb with 4f in the core, so VASP calculated these cells. The undoped ones are our DFT code's.", "check_against_measurements": "This method missed its check: for six elements, differences between mean shifts were 0.32 V off, where 0.25 was allowed and predicting no change gives 0.44. That supports a large change's direction, and not its size. The other quantities are unchecked. No measured shift was compared for Eu. No measured shift was compared for Rb.", "limits": "There is no silicon channel, gate metal or fixed charge, and the layer was put at the interface by hand. The potentials have no explicit long-range electrostatics. PET-MAD's energies favour large dipoles more than r²SCAN's do, so it probably exaggerates differences between layers. The slab's free faces can set its gap. The melt's height is fixed by an assumed volume for each oxide, which the added thickness mostly repeats.", "note": "This is one small glass. Its step scatters from glass to glass by 0.6 to 1.2 V, depending on the layer, so only the mean of many is a prediction. A state's shares are of its weight inside VASP's PAW spheres, and another division would give other shares.", "zero_of_the_shifts": "The blank only adds HfO₂ to HfO₂, which should shift nothing, yet its vacuum step lies 0.26 ± 0.05 V from that of the stack with no layer, for an unknown cause. So the zero of these shifts is unsure by about that much, and those from the blank were mostly more negative than the measured ones.", "threshold_shift_of_all_cells_V": {"mean": -0.809, "standard_error": 0.083, "cells": 127, "mean_from_the_stack_with_no_layer": -0.547}, "r2SCAN": {"vacuum_step_hafnia_less_silica_eV": -0.877, "slab_gap_eV": 3.706, "highest_filled_state_shares": {"O": 0.8, "Si": 0.0, "Hf": 0.01, "Eu": 0.19, "Rb": 0.0}, "lowest_empty_state_shares": {"O": 0.32, "Si": 0.09, "Hf": 0.21, "Eu": 0.36, "Rb": 0.02}, "threshold_shift_V": -0.767, "largest_force_left_eV_per_angstrom": 0.457, "dopants": {"Eu": {"effective_coordination_number": 5.08, "oxygen_bond_angstrom": 2.281, "share_of_its_oxygens_on_Si": 0.5, "share_of_its_oxygens_on_Hf": 0.45}, "Rb": {"effective_coordination_number": 5.03, "oxygen_bond_angstrom": 2.954, "share_of_its_oxygens_on_Si": 0.55, "share_of_its_oxygens_on_Hf": 0.27}}, "Si_O_Si_bridges": 43, "oxygens_on_one_Si": 10, "O_O_bonds": 0}, "structure_from_the_learned_potentials": {"cell_angstrom": [10.5, 10.5, 29.0], "elements": "O O O O O O Si Si Si O O O Si O Si Si Si Si O O O O O Si O O O Si O O Si O O O Si O O O Si O O Si O O O O O Si Si O Si O O O O O Si O O Si O Si O Si Si Si O O Si O O O O Hf Hf O Hf Hf O O Hf O O O Hf O O O O O O O Hf O Hf O O O O O Hf Hf O O O Hf Hf Hf O Hf O Hf O O O Hf O Hf O O O O O Hf O O O O O Hf O O Hf O Hf O O O Hf O O Hf Hf O O Eu O Rb Rb O O Eu O Eu O O O O Eu Eu O Eu", "tags": "110011000000110100011000011101011011011011000001000010111000010101010111122221121222212121222121212221222112111121121212212111122212111111112212111111111111111111", "positions_angstrom": [[0.683, 4.307, 11.346], [2.323, 8.042, 14.821], [2.245, 6.961, 5.96], [9.739, 0.756, 5.173], [1.736, 1.126, 11.276], [5.718, 0.022, 10.713], [4.377, 3.445, 6.741], [8.325, 4.834, 6.521], [2.793, 5.748, 6.888], [3.972, 4.904, 6.109], [1.731, 2.239, 8.811], [9.006, 8.667, 5.501], [5.84, 9.87, 14.913], [6.405, 8.35, 15.118], [6.05, 4.673, 8.749], [5.891, 0.882, 12.103], [5.438, 9.182, 6.577], [8.047, 7.608, 6.298], [8.058, 1.578, 6.944], [2.945, 3.662, 12.478], [3.63, 7.736, 10.656], [2.16, 9.079, 7.71], [0.265, 2.458, 6.75], [9.608, 6.411, 8.532], [4.755, 3.789, 8.301], [6.699, 3.795, 9.938], [1.856, 6.076, 12.834], [1.066, 0.277, 12.519], [3.973, 8.956, 5.902], [9.162, 3.076, 10.125], [6.451, 1.424, 6.821], [7.141, 1.927, 11.816], [5.053, 3.712, 14.206], [10.213, 9.863, 7.38], [9.692, 4.46, 10.869], [2.989, 5.272, 10.487], [1.187, 9.284, 5.303], [5.466, 6.005, 9.496], [3.915, 2.855, 13.466], [9.506, 5.06, 7.634], [9.502, 5.904, 10.072], [2.142, 4.854, 11.805], [5.422, 9.258, 8.22], [1.712, 4.614, 7.36], [3.032, 2.526, 6.627], [6.487, 8.022, 6.171], [5.645, 2.652, 6.109], [3.874, 6.438, 9.738], [9.346, 2.083, 6.084], [3.34, 6.514, 8.2], [2.411, 8.58, 6.174], [6.914, 4.845, 7.368], [6.258, 10.404, 13.382], [8.411, 7.38, 7.907], [0.937, 10.05, 9.523], [0.172, 1.129, 13.514], [1.973, 0.847, 9.686], [0.404, 7.352, 8.303], [8.251, 6.157, 5.584], [1.647, 2.975, 7.382], [6.047, 0.08, 6.018], [2.628, 9.654, 14.941], [5.942, 1.275, 8.354], [7.739, 3.17, 10.974], [10.173, 9.781, 5.759], [5.11, 0.1, 9.169], [8.738, 3.546, 5.6], [3.531, 0.43, 9.364], [0.667, 8.96, 8.324], [8.415, 4.362, 11.95], [0.555, 9.32, 12.038], [4.565, 1.675, 12.528], [4.047, 6.968, 18.062], [2.255, 4.585, 22.295], [9.252, 4.578, 22.301], [0.503, 0.443, 22.003], [0.508, 7.168, 23.396], [7.537, 8.218, 19.658], [5.858, 9.628, 19.921], [7.506, 5.694, 22.016], [9.301, 0.34, 18.56], [7.506, 0.444, 22.01], [5.757, 6.024, 23.827], [0.487, 3.165, 21.812], [4.004, 1.915, 23.396], [0.607, 6.837, 18.043], [2.253, 0.775, 23.813], [5.538, 5.458, 16.437], [5.752, 3.213, 23.78], [0.489, 9.584, 18.247], [2.263, 8.468, 23.759], [4.022, 8.417, 21.808], [0.499, 1.916, 23.395], [9.278, 4.273, 20.146], [4.013, 7.17, 23.395], [0.201, 4.022, 14.865], [9.259, 8.465, 23.773], [9.295, 7.062, 19.848], [2.259, 6.028, 23.819], [2.247, 3.215, 23.762], [5.758, 9.83, 22.291], [0.557, 8.147, 19.678], [9.255, 0.77, 23.821], [4.008, 0.444, 22.001], [5.763, 8.466, 23.771], [7.523, 2.896, 19.706], [5.717, 0.477, 18.177], [5.758, 4.579, 22.304], [3.986, 9.668, 18.098], [4.001, 2.906, 19.71], [2.228, 4.296, 20.157], [5.844, 5.589, 18.513], [5.75, 0.77, 23.819], [2.25, 1.765, 19.671], [2.323, 7.063, 19.918], [7.502, 1.916, 23.403], [4.1, 1.777, 17.794], [9.254, 9.829, 22.294], [0.551, 4.33, 18.199], [9.261, 6.023, 23.825], [4.012, 3.166, 21.814], [2.652, 5.473, 16.314], [4.01, 5.692, 22.011], [2.192, 0.272, 18.252], [5.704, 1.793, 19.798], [5.778, 4.293, 20.18], [7.509, 4.279, 18.256], [9.246, 3.213, 23.779], [7.5, 3.163, 21.818], [2.256, 9.834, 22.288], [9.228, 9.59, 20.184], [0.504, 5.691, 22.01], [4.052, 8.288, 19.661], [2.291, 9.599, 20.078], [0.513, 2.951, 19.654], [9.334, 1.775, 19.977], [9.18, 5.814, 16.451], [7.939, 9.359, 17.937], [2.239, 5.622, 18.452], [5.754, 7.088, 19.947], [0.502, 8.416, 21.81], [7.51, 7.17, 23.402], [9.291, 5.553, 18.408], [7.512, 8.414, 21.813], [0.392, 1.588, 17.817], [4.142, 3.684, 16.223], [2.424, 10.232, 13.412], [7.804, 3.853, 14.915], [8.494, 8.464, 12.39], [9.738, 7.746, 14.719], [6.146, 0.38, 16.113], [0.584, 6.084, 15.228], [2.003, 0.048, 16.108], [4.244, 7.118, 15.938], [4.02, 4.371, 18.345], [7.465, 6.825, 18.133], [4.248, 9.515, 15.029], [7.584, 1.45, 18.177], [2.298, 8.107, 12.331], [0.857, 2.148, 15.285], [2.982, 2.383, 14.742], [8.277, 7.803, 16.185]]}, "structure_after_r2SCAN": {"cell_angstrom": [10.5, 10.5, 29.0], "elements": "O O O O O O Si Si Si O O O Si O Si Si Si Si O O O O O Si O O O Si O O Si O O O Si O O O Si O O Si O O O O O Si Si O Si O O O O O Si O O Si O Si O Si Si Si O O Si O O O O Hf Hf O Hf Hf O O Hf O O O Hf O O O O O O O Hf O Hf O O O O O Hf Hf O O O Hf Hf Hf O Hf O Hf O O O Hf O Hf O O O O O Hf O O O O O Hf O O Hf O Hf O O O Hf O O Hf Hf O O Eu O Rb Rb O O Eu O Eu O O O O Eu Eu O Eu", "tags": "110011000000110100011000011101011011011011000001000010111000010101010111122221121222212121222121212221222112111121121212212111122212111111112212111111111111111111", "positions_angstrom": [[0.906, 4.298, 11.314], [3.16, 7.959, 14.601], [2.245, 6.961, 5.96], [9.739, 0.756, 5.173], [1.777, 1.175, 11.265], [5.951, -0.152, 10.564], [4.377, 3.445, 6.741], [8.325, 4.834, 6.521], [2.793, 5.748, 6.888], [3.972, 4.904, 6.109], [1.731, 2.239, 8.811], [9.006, 8.667, 5.501], [6.646, 9.836, 14.527], [7.264, 8.328, 14.717], [6.05, 4.673, 8.749], [6.385, 0.768, 11.824], [5.438, 9.182, 6.577], [8.047, 7.608, 6.298], [8.058, 1.578, 6.944], [3.27, 3.353, 12.203], [3.599, 7.65, 10.68], [2.16, 9.079, 7.71], [0.265, 2.458, 6.75], [9.608, 6.411, 8.532], [4.755, 3.789, 8.301], [6.83, 3.833, 9.882], [2.416, 5.779, 12.829], [1.236, 0.257, 12.511], [3.973, 8.956, 5.902], [9.399, 3.196, 9.84], [6.451, 1.424, 6.821], [7.582, 1.77, 11.366], [5.619, 3.845, 13.595], [10.213, 9.863, 7.38], [9.942, 4.447, 10.771], [3.168, 5.111, 10.344], [1.187, 9.284, 5.303], [5.516, 6.03, 9.463], [4.47, 2.827, 13.12], [9.506, 5.06, 7.634], [9.659, 5.939, 10.083], [2.46, 4.64, 11.71], [5.422, 9.258, 8.22], [1.712, 4.614, 7.36], [3.032, 2.526, 6.627], [6.487, 8.022, 6.171], [5.645, 2.652, 6.109], [3.91, 6.418, 9.721], [9.346, 2.083, 6.084], [3.34, 6.514, 8.2], [2.411, 8.58, 6.174], [6.914, 4.845, 7.368], [7.043, 10.36, 13.01], [8.411, 7.38, 7.907], [0.952, 10.07, 9.501], [0.513, 1.044, 13.685], [2.007, 0.851, 9.69], [0.404, 7.352, 8.303], [8.251, 6.157, 5.584], [1.647, 2.975, 7.382], [6.047, 0.08, 6.018], [3.428, 9.574, 14.604], [5.942, 1.275, 8.354], [8.001, 3.168, 10.729], [10.173, 9.781, 5.759], [5.141, 0.077, 9.155], [8.738, 3.546, 5.6], [3.58, 0.432, 9.41], [0.667, 8.96, 8.324], [8.672, 4.243, 11.832], [0.528, 9.426, 11.987], [5.104, 1.557, 12.328], [5.124, 6.919, 17.603], [3.357, 4.558, 21.843], [10.354, 4.552, 21.849], [1.605, 0.417, 21.552], [1.61, 7.142, 22.945], [8.606, 8.196, 19.223], [6.969, 9.597, 19.496], [8.608, 5.667, 21.565], [10.362, 0.302, 18.187], [8.608, 0.418, 21.558], [6.859, 5.998, 23.376], [1.589, 3.138, 21.361], [5.106, 1.889, 22.944], [1.679, 6.772, 17.621], [3.355, 0.749, 23.362], [6.652, 5.388, 15.993], [6.854, 3.186, 23.329], [1.556, 9.554, 17.881], [3.365, 8.442, 23.308], [5.124, 8.391, 21.356], [1.601, 1.89, 22.944], [10.368, 4.256, 19.706], [5.115, 7.144, 22.944], [0.968, 3.868, 14.598], [10.361, 8.439, 23.322], [10.37, 7.047, 19.407], [3.361, 6.002, 23.368], [3.348, 3.188, 23.311], [6.86, 9.804, 21.84], [1.64, 8.099, 19.246], [10.357, 0.744, 23.369], [5.11, 0.418, 21.55], [6.865, 8.44, 23.319], [8.595, 2.868, 19.274], [6.794, 0.427, 17.805], [6.86, 4.553, 21.852], [5.084, 9.624, 17.717], [5.08, 2.868, 19.298], [3.299, 4.273, 19.713], [6.919, 5.562, 18.066], [6.852, 0.743, 23.367], [3.321, 1.754, 19.292], [3.415, 7.034, 19.465], [8.604, 1.89, 22.951], [5.138, 1.704, 17.454], [10.356, 9.803, 21.842], [1.614, 4.284, 17.743], [10.363, 5.996, 23.373], [5.114, 3.139, 21.363], [3.72, 5.307, 15.948], [5.112, 5.666, 21.56], [3.308, 0.227, 17.917], [6.796, 1.77, 19.372], [6.884, 4.268, 19.738], [8.594, 4.254, 17.829], [10.348, 3.187, 23.327], [8.602, 3.137, 21.366], [3.358, 9.808, 21.836], [10.286, 9.552, 19.761], [1.606, 5.664, 21.559], [5.138, 8.22, 19.224], [3.386, 9.551, 19.662], [1.578, 2.921, 19.236], [10.384, 1.759, 19.576], [10.13, 5.802, 16.072], [9.011, 9.345, 17.497], [3.332, 5.563, 18.037], [6.821, 7.055, 19.509], [1.604, 8.389, 21.359], [8.612, 7.144, 22.951], [10.337, 5.535, 18.015], [8.614, 8.388, 21.361], [1.446, 1.551, 17.522], [5.264, 3.559, 15.815], [2.696, 10.116, 13.23], [8.785, 3.638, 14.65], [8.614, 8.164, 11.853], [10.79, 7.553, 14.107], [7.002, 0.345, 15.716], [1.591, 5.856, 15.002], [3.024, -0.037, 15.863], [5.224, 6.992, 15.412], [5.111, 4.338, 17.952], [8.517, 6.82, 17.724], [5.052, 9.52, 14.447], [8.658, 1.42, 17.743], [2.1, 7.933, 12.39], [1.717, 2.054, 15.206], [3.824, 2.316, 14.537], [9.28, 7.767, 15.668]]}, "run_times": ["melt and quench of 2 cells with the learned potential PET-MAD, 64 runs (162 atoms): 2,958 to 5,435 s each on 4 vCPUs (AMD EPYC, Intel Xeon).", "r²SCAN relaxation in VASP, 127 runs (162 atoms): 1,085 to 6,194 s each on 16 vCPUs (AMD EPYC, Intel Xeon).", "HSE06 single point in VASP, 4 runs (162 atoms): 1,265 to 1,934 s each on 16 vCPUs (AMD EPYC, Intel Xeon)."]}